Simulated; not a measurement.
{"formula": "Fe8Co2Si", "space_group": "C2/m", "property": "electric field gradients and quadrupole couplings", "method": {"name": "r²SCAN", "program": "dft", "known_error": "In our tests on 74 crystals, none a known magnet or with a U, 83 quadrupole couplings lay typically 10% from the measured ones, but small ones can be far off, and in four salts with nearly degenerate d orbitals Fe's Mössbauer splittings were mostly 1.6 to 3 times too large."}, "notes": ["The gradients are for atoms at rest. Vzz is the tensor's principal value of largest size. A coupling is the size of eQVzz/h, for the isotope's tabulated quadrupole moment Q (Stone, IAEA, INDC(NDS)-0833, 2021). A site's number counts its element's sites in the structure's order.", "The gradients are those of the magnetic state, whose order, uneven filling of the orbitals or slight distortion can give a site a gradient or an asymmetry that the structure's symmetry forbids. Where it makes a site's atoms differ, the largest is given. An NQR line leaves out the hyperfine field of that order, which would split it.", "The remaining notes are on the crystal's structure and ground state.", "r²SCAN puts the magnetic metals Cr, Fe and Co too low in energy beside many of their compounds, so one that has been made can seem unstable, most of all where that element is among its competing phases.", "r²SCAN can give a metal moments that are too large, or that the real one lacks, and can choose the wrong order."], "caution": "Some of these results are doubtful; see the notes after them.", "structure": {"cell": {"a": 14.345, "b": 2.881, "c": 6.323, "beta": 105.11}, "sites": [["Fe", "4i", 0.0914, 0, 0.4516], ["Fe", "4i", 0.1797, 0, 0.9053], ["Fe", "4i", 0.361, 0, 0.8167], ["Fe", "4i", 0.456, 0, 0.2734], ["Co", "4i", 0.2726, 0, 0.3642], ["Si", "2a", 0, 0, 0]], "relaxed_in": "r²SCAN", "starting_structure": "a calculated one from the Alexandria database"}, "values": {"sites": {"Fe1": {"Vzz_1e21_V_per_m2": 1.7, "asymmetry": 0.15}, "Fe2": {"Vzz_1e21_V_per_m2": 1.79, "asymmetry": 0.15}, "Fe3": {"Vzz_1e21_V_per_m2": -3.59, "asymmetry": 0.61}, "Fe4": {"Vzz_1e21_V_per_m2": -4.09, "asymmetry": 0.58}, "Co": {"Vzz_1e21_V_per_m2": -2.03, "asymmetry": 0.89, "Vzz_axis": "at 37° to its shortest bond (to Fe)", "isotope": "59Co", "quadrupole_coupling_size_MHz": 20.7, "highest_NQR_line_MHz": 4.05}, "Si": {"Vzz_1e21_V_per_m2": 1.76, "asymmetry": 0.49}}}, "ground_state": {"method": "r²SCAN", "program": "dft", "energy_above_hull_meV_per_atom": 53, "magnetic_order": "ferromagnetic"}, "notes_on_the_results": {"notes": ["By Löwdin's projections, Co's d orbitals hold 7.73 electrons, and dxy + dx²−y² − (dxz + dyz)/2 − dz² is −0.05, with z along the axis of Vzz. These counts move charge from anions to cations, so they compare only between sites with like neighbours, and to about 0.03 electron. A positive imbalance makes Vzz more positive, but uneven p orbitals, which aren't counted, often outweigh it.", "At Fe1, Fe2, Fe3, Fe4 and Si, a coarser mesh of k-points may change the gradient by up to a quarter, or by 0.04 × 10²¹ V/m² where it is small.", "Where the asymmetry is near 1, Vzz's sign and axis say little."]}, "run_times": {"this_property": ["r²SCAN single point with electric field gradients, 2 runs (11 atoms, spin-polarised): 68 s (756 k-points) and 2.5 min (1,728 k-points) on 16 vCPUs (AMD EPYC).", "r²SCAN single point (11 atoms, 756 k-points, spin-polarised): 88 s on 16 vCPUs (AMD EPYC).", "Together these used 81 vCPU-minutes."]}}